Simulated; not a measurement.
{"formula": "Mg2Au2Zn", "space_group": "Immm", "property": "plasma frequency and Fermi velocity", "method": {"name": "r²SCAN", "program": "The DFT code and BoltzTraP2 26.3.1", "known_error": "In our tests on 28 metals, its plasma frequencies missed the measured ones by 13% in the median and were mostly too high, most of all in the magnets Fe and FeSn, at 1.7 and 2.6 times the measured."}, "notes": ["BoltzTraP2 interpolated the bands from 7406 irreducible k-points. The sums over the Fermi surface are at 300 K, without spin–orbit coupling. The plasma frequency is Drude's, unscreened. All electrons are taken to have one mean free path λ, which isn't calculated. Correlations that make electrons heavier are left out."], "values": {"plasma_frequency_eV": 7.42, "rms_fermi_velocity_1e5_m_per_s": 10.7, "resistivity_times_mean_free_path_1e-16_ohm_m2": 10.0, "lowest_plasma_frequency_eV": 6.31, "highest_plasma_frequency_eV": 8.46, "resistivity_times_mean_free_path_along_best_axis_1e-16_ohm_m2": 8.29, "resistivity_times_mean_free_path_along_worst_axis_1e-16_ohm_m2": 12.9}, "structure": {"cell": {"a": 4.219, "b": 5.636, "c": 7.775}, "sites": [["Mg", "4i", 0, 0, 0.3076], ["Au", "4g", 0, 0.2608, 0], ["Zn", "2b", 0, 0.5, 0.5]], "relaxed_in": "r²SCAN", "starting_structure": "a calculated one from the Alexandria database"}, "ground_state": {"method": "r²SCAN", "program": "dft", "energy_above_hull_meV_per_atom": 60, "magnetic_order": "none"}, "notes_on_the_results": {"notes": ["The plasma frequency is 8.46 eV along a, 7.34 along b and 6.31 along c, with a root mean square of 7.42. On their own k-mesh, these sums have 0.34 states per eV and atom at the Fermi level.", "The resistivity times λ is 8.29 × 10⁻¹⁶ Ω m² along a, 9.93 along b and 12.9 along c, with a harmonic mean of 10.0."]}, "run_times": {"this_property": ["r²SCAN single point with band energies, 6 runs (5 atoms, 576 k-points): from 16 s (bands at 136 k-points) to 34 s (bands at 320 k-points) on 4 vCPUs (Intel Xeon), summing to 2.6 min.", "r²SCAN single point with band energies, 7 runs (5 atoms, 576 k-points): from 8 s (bands at 911 k-points) to 18 s (bands at 1,273 k-points) on 16 vCPUs (Intel Xeon), summing to 94 s.", "BoltzTraP2, band interpolation and Boltzmann transport, 4 runs (5 atoms, 3 bands): from 9 s (356 irreducible k-points) to 50 s (2,547 irreducible k-points) on 4 vCPUs (AMD EPYC), summing to 83 s.", "BoltzTraP2, band interpolation and Boltzmann transport (5 atoms, 3 bands, 7,406 irreducible k-points): 2.5 min on 32 vCPUs (Intel Xeon).", "Together these used 2.0 vCPU-hours."]}}